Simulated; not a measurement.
{"formula": "C14H14CoN2O8", "space_group": "P-1", "property": "dielectric response", "method": {"name": "r²SCAN+rVV10 finite displacements for the vibrations and the Born charges, by forces and Berry phases, and HSE06 perturbation theory for the electronic permittivity, at 0 K, in its magnetic order", "program": "dft", "known_error": "In our tests of this method on magnetic insulators in which HSE06 gave a value, most of them with a U, the electronic permittivity was typically 5% from the measured one (12 crystals, whose mean errors reached 10%), and the static one typically 7% (15, many measured at room temperature, whose mean errors reached 21%), but no tested crystal was molecular or hydrogen-bonded or was made of layers or chains."}, "notes": ["Perturbation theory here doesn't take r²SCAN with spin, so the electronic permittivity is HSE06's, on the same structure.", "Harmonic stretches of bonds to H lie several per cent above the real ones.", "Any group that turns in the real crystal, and would add to the static permittivity, is held here in one orientation.", "The indices and the reflectance, at normal incidence, hold well below the gap and above the vibrations, and the polarisability is by Clausius and Mossotti's relation. A single permittivity is a mean over directions, and the single index and the reflectance follow from the mean electronic permittivity. The principal indices are listed lowest first, and the birefringence is their spread.", "Tensors have x along a and y in the plane of a and b, and a Born tensor is that of the atom at its site's listed position, with a row for each direction of the field. An element's sites are numbered in the structure's order.", "The listed frequencies are harmonic, at Γ and transverse, with each degenerate set given once. Stability away from Γ wasn't calculated.", "The remaining notes are on the crystal's structure and ground state.", "Without a U, the gap in r²SCAN+rVV10 of a compound with moments on an open d shell can be several times too narrow.", "r²SCAN+rVV10 can choose the wrong magnetic order, or give one to a crystal that really has none."], "caution": "Some of these results are doubtful; see the notes after them.", "structure": {"cell": {"a": 5.237, "b": 6.962, "c": 9.707, "alpha": 88.4, "beta": 83.15, "gamma": 75.44}, "sites": [["N", "2i", 0.1347, 0.3206, 0.8308], ["H", "2i", 0.2468, 0.5357, 0.0933], ["H", "2i", 0.2788, 0.0094, 0.4349], ["H", "2i", 0.3565, 0.3908, 0.3224], ["H", "2i", 0.3803, 0.8152, 0.8454], ["H", "2i", 0.446, 0.3125, 0.5113], ["H", "2i", 0.5177, 0.1861, 0.7498], ["H", "2i", 0.4761, 0.197, 0.0152], ["Co", "1a", 0, 0, 0], ["C", "2i", 0.0316, 0.4681, 0.5699], ["C", "2i", 0.0552, 0.9374, 0.691], ["C", "2i", 0.0677, 0.0183, 0.4405], ["C", "2i", 0.1058, 0.5592, 0.1856], ["C", "2i", 0.1599, 0.4845, 0.3143], ["C", "2i", 0.2843, 0.3548, 0.5942], ["C", "2i", 0.3318, 0.2823, 0.7244], ["O", "2i", 0.1033, 0.0117, 0.1988], ["O", "2i", 0.1749, 0.2317, 0.9515], ["O", "2i", 0.3009, 0.8609, 0.6857], ["O", "2i", 0.3609, 0.7941, 0.9475]], "relaxed_in": "r²SCAN+rVV10", "starting_structure": "a measured one from the Crystallography Open Database"}, "values": {"static_permittivity": 4.7, "electronic_permittivity": 3.23, "ionic_permittivity": 1.47, "refractive_index": 1.8, "principal_refractive_indices": [1.5, 1.732, 2.107], "birefringence": 0.606, "reflectance_below_the_gap": 0.081, "electronic_polarisability_Å3_per_formula_unit": 34.6, "static_permittivity_tensor": [[3.83, -0.73, 0.24], [-0.73, 4.11, -1.22], [0.24, -1.22, 6.16]], "electronic_permittivity_tensor": [[2.82, -0.4, 0.09], [-0.4, 2.7, -0.64], [0.09, -0.64, 4.17]], "born_charges_e": [{"site": "N", "mean": 1.04, "tensor": [[0.05, -0.23, 0.17], [-0.27, 0.7, -1.27], [0.37, -1.25, 2.39]]}, {"site": "H1", "mean": 0.22, "tensor": [[0.2, 0.04, -0.02], [0, 0.22, -0.01], [-0.02, 0.08, 0.23]]}, {"site": "H2", "mean": 0.1, "tensor": [[0.02, -0.02, -0.06], [0.01, 0.25, 0.05], [-0.06, -0.07, 0.05]]}, {"site": "H3", "mean": 0.22, "tensor": [[0.25, -0.07, -0.02], [-0.08, 0.28, 0.02], [-0.05, 0.02, 0.15]]}, {"site": "H4", "mean": 0.76, "tensor": [[0.39, -0.15, 0.45], [-0.1, 0.44, -0.25], [0.29, -0.22, 1.45]]}, {"site": "H5", "mean": 0.19, "tensor": [[0.2, -0.03, -0.03], [-0.04, 0.23, 0.08], [-0.03, 0.02, 0.15]]}, {"site": "H6", "mean": 0.27, "tensor": [[0.42, -0.16, 0.03], [-0.17, 0.26, -0.01], [0.03, 0.01, 0.12]]}, {"site": "H7", "mean": 0.78, "tensor": [[1.17, -0.12, 0.45], [-0.36, 0.42, -0.14], [0.84, -0.15, 0.75]]}, {"site": "Co", "mean": 2.24, "tensor": [[1.71, -0.14, -0.25], [0.39, 2.56, 0.01], [-0.88, -1.12, 2.46]]}, {"site": "C1", "mean": 0.24, "tensor": [[0.19, -0.09, 0.08], [-0.1, 0.05, -0.11], [0.12, 0.05, 0.46]]}, {"site": "C2", "mean": 1.64, "tensor": [[1.88, -0.77, -0.35], [-0.81, 0.81, 0.23], [-0.25, 0.07, 2.23]]}, {"site": "C3", "mean": -0.2, "tensor": [[0.04, 0.06, -0.12], [0.03, -0.23, 0], [-0.16, 0.12, -0.42]]}, {"site": "C4", "mean": 0.03, "tensor": [[-0.08, 0.11, -0.09], [0.26, -0.15, 0.12], [-0.38, 0.3, 0.32]]}, {"site": "C5", "mean": -0.18, "tensor": [[-0.1, -0.09, 0.14], [0.01, -0.03, -0.05], [0.02, -0.1, -0.41]]}, {"site": "C6", "mean": -0.17, "tensor": [[-0.24, 0.12, -0.23], [0.11, -0.13, 0.12], [-0.1, -0.04, -0.13]]}, {"site": "C7", "mean": -0.06, "tensor": [[0.03, -0.07, 0.2], [-0.13, 0.14, 0.15], [0.33, -0.01, -0.33]]}, {"site": "O1", "mean": -1.45, "tensor": [[-1.17, 0.36, 0.51], [0.31, -0.85, -0.29], [0.29, -0.02, -2.32]]}, {"site": "O2", "mean": -1.73, "tensor": [[-0.89, 0.12, -0.44], [0.04, -1.47, 1.13], [-0.37, 1.5, -2.82]]}, {"site": "O3", "mean": -1.44, "tensor": [[-1.85, 0.71, -0.15], [0.68, -1.1, 0.06], [-0.06, -0.02, -1.38]]}, {"site": "O4", "mean": -1.38, "tensor": [[-1.34, 0.35, -0.38], [0.42, -1.11, 0.18], [-0.37, 0.25, -1.71]]}], "infrared_active_frequencies_cm-1": [59, 105, 112, 128, 138, 159, 169, 191, 204, 215, 233, 253, 293, 305, 356, 388, 428, 502, 539, 564, 605, 667, 683, 705, 726, 738, 801, 846, 859, 879, 960, 986, 1004, 1009, 1044, 1051, 1066, 1162, 1214, 1226, 1246, 1305, 1369, 1388, 1465, 1511, 1536, 1572, 1625, 1663, 3128, 3149, 3155, 3158, 3200, 3236, 3371], "permittivity_that_each_adds": [0.05, 0.06, 0.06, 0.02, 0.05, 0.04, 0.0, 0.0, 0.05, 0.12, 0.16, 0.04, 0.16, 0.02, 0.04, 0.05, 0.0, 0.02, 0.02, 0.03, 0.0, 0.09, 0.0, 0.03, 0.02, 0.04, 0.01, 0.02, 0.01, 0.01, 0.01, 0.0, 0.0, 0.01, 0.01, 0.0, 0.0, 0.0, 0.03, 0.0, 0.03, 0.0, 0.0, 0.02, 0.01, 0.02, 0.04, 0.0, 0.0, 0.0, 0.02, 0.0, 0.0, 0.0, 0.0, 0.0, 0.03], "other_optical_frequencies_cm-1": [70, 98, 131, 149, 153, 174, 195, 206, 239, 257, 315, 331, 363, 389, 438, 441, 493, 528, 570, 645, 663, 695, 721, 757, 784, 820, 867, 876, 904, 928, 971, 986, 1006, 1018, 1072, 1147, 1221, 1273, 1283, 1309, 1319, 1362, 1399, 1502, 1533, 1553, 1582, 1622, 1644, 1669, 3137, 3149, 3150, 3160, 3201, 3239, 3363], "highest_polar_longitudinal_frequency_cm-1": 3410}, "ground_state": {"method": "r²SCAN+rVV10", "program": "dft", "energy_above_hull_meV_per_atom": 268, "magnetic_order": "antiferromagnetic"}, "notes_on_the_results": {"notes": ["Light that passes straight through the layers has indices of 1.515 and 2.099, which differ by 0.584.", "For a field straight across the layers the static permittivity is 4.10. Of the 1.47 that the ions add to the mean permittivity, 0.16 comes from the vibration at 293 cm⁻¹ (kinetic energy 75% O and 12% C), 0.16 from that at 233 cm⁻¹ (43% O, 31% Co and 23% C) and 0.12 from that at 215 cm⁻¹ (42% Co, 39% O and 14% C). The polar vibrations' mean frequency, weighted by what each adds and taken over inverse squares, is 233 cm⁻¹. That leaves out those under 105 cm⁻¹, which together add only 0.05.", "The lowest optical vibration's kinetic energy is 38% C, 37% O and 19% Co, and the highest one's 94% H.", "Where the gap without exact exchange is narrow or closed, as it is here, HSE06's electronic permittivity can be far off.", "The structure's symmetry forbids piezoelectricity.", "A comparison in PBEsol, with a U of 3.32 eV on Co, without dispersion forces, on the crystal relaxed again, gave no result. One of its runs stopped before its end. That relaxation, and any run in PBEsol with phonons or Berry phases, count in this record's times, but not in its values.", "The remaining notes are on the crystal's structure and ground state.", "Its volume ends 6% smaller than in the measured structure from which it began. The calculation leaves out thermal and zero-point expansion."]}, "run_times": {"this_property": ["r²SCAN+rVV10 finite-difference Γ-point phonons with their ground state (78 atoms, 45 k-points, spin-polarised): 3.4 h on 16 vCPUs (Intel Xeon).", "r²SCAN+rVV10 single point with Berry-phase polarisation, 118 runs (78 atoms, 96 k-points, spin-polarised): 2.0 to 12 min each on 16 vCPUs, summing to 11 h.", "HSE06 single point (78 atoms, 18 k-points, spin-polarised): 4.7 min on 16 vCPUs (Intel Xeon).", "HSE06 DFPT permittivity and Born charges with their ground state (78 atoms, 18 k-points, further k-points of its own for the field's response, spin-polarised): 19 min on 32 vCPUs (Intel Xeon).", "PBEsol+U single point, 2 runs (78 atoms, 18 k-points, spin-polarised): 11 to 13 s each on 16 vCPUs (AMD EPYC).", "PBEsol+U search for the lowest filling of the orbitals (78 atoms, 6 k-points, spin-polarised, light settings): 42 s on 16 vCPUs (AMD EPYC).", "PBEsol+U relaxation, 3 runs (78 atoms, spin-polarised): from 17 s (18 k-points, 2 steps) to 97 s (18 k-points, 14 steps) on 16 vCPUs (AMD EPYC), summing to 2.6 min.", "PBEsol+U single point with band energies, 2 runs (78 atoms, 60 k-points, spin-polarised): 57 s (bands at 36 k-points) and 3.6 min (bands at 68 k-points) on 16 vCPUs.", "PBEsol+U DFPT Γ-point phonons, permittivity and Born charges with their ground state, unfinished (78 atoms, 24 k-points, spin-polarised): 20 h on 16 vCPUs (Intel Xeon).", "Together these used 566 vCPU-hours."]}}